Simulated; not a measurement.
{"step": "SiH2I* → SiH2* + I*", "face": "Mo(110)", "about": "Part of a network of reactions for the thermal atomic layer deposition of Mo on itself. The slab was cut from the crystal at rev-vdW-DF2's lattice (a = 3.149 Å), and is 6.7 Å thick, with its lowest 50% of atoms held. In rev-vdW-DF2's tests of this slab with Cl, CO and an adatom, a finer k-mesh than the energies' moved an energy of adsorption by up to 0.03 eV (1.5%), a wider cell (where the site was the same) by 0.02 eV (0.8%), and more held layers by 0.02 eV (0.9%), where the percentages are of those energies' mean size. ", "method": "Plane-wave PAW DFT in our DFT code. rev-vdW-DF2 made the structures and vibrations, from starts that learned potentials proposed, and r²SCAN+rVV10, optB88-vdW and RPBE are single points on those structures. optB88-vdW is close kin to rev-vdW-DF2, so their agreement shows little, and RPBE has no dispersion, so it binds large fragments too weakly. A star marks what is adsorbed. Each fragment is alone in its cell on a clean face, where a film that grows is crowded and rough. Energies are electronic, with no zero-point energy unless they say so. The slab is Mo64, with its lowest 32 atoms held, in a cell of 1.12 nm² by 25 Å, with a dipole correction. Its k-mesh is 2×2 shifted for structures and 3×3 for energies, which are extrapolated from a Gaussian smearing of 0.2 eV. Each energy had a search for lower electronic states. rev-vdW-DF2's also tested for a magnet, and the other methods have spin only where it found one. Wavenumbers are with the slab held still, so by the reduced mass the stretch of a bond to one of its atoms is too low, by up to about half where that atom is much the lighter. Reactants and products are each at their lowest found, and apart, from runs that aren't among those timed here. Atoms count as bonded within 1.22 times the sum of their covalent radii plus 0.1 Å, and hollows of different stacking aren't told apart.", "search": "The learned potential PET-MAD began 36 scans and 80 guesses with the bonds half made, and refined the lowest, which it also tried at 24 other places. Another learned potential climbed from 32 copies of the lowest tops. DFT tried 3 of the lowest paths, and a lower one may exist. Moves between sites and conformers are taken to be faster than the step. One calculator jumped between all these structures, which is the likely cause of any warning on its trajectory's energy.", "known_errors": ["Against 15 barriers of small molecules on Ru, Rh, Ir and NiAl, derived from measurements (three are those of functionals that match molecular beams, one of them RPBE), the mean absolute error was 0.41 eV (46% of the mean size) in rev-vdW-DF2, 0.50 (55%) in r²SCAN+rVV10, 0.35 (39%) in optB88-vdW and 0.16 (18%) in RPBE. On average rev-vdW-DF2 put the 7 from the gas 0.56 eV (77%) too low, the 5 splittings on the surface 0.29 eV (31%) too low and the 3 recombinations 0.28 eV (22%) too high. In rev-vdW-DF2, 29 differences between them of over 0.2 eV (0.87 on average) were 58% off, and 86% had the right sign. So rev-vdW-DF2 missed our pass mark (0.2 eV and 25%, with differences under 50% off and 85% right in sign). RPBE met it. Trends between faces are barely tested. No measured case had a halogen, a precursor or a large ligand, or was on Mo or a silicide.", "A random 162 steps were searched again on PET-MAD alone, about three times as hard and from another seed. In rev-vdW-DF2 its top was over 0.1 eV lower (about 14% of a typical barrier) in 24, and that much higher in 11. Only 10 of the lower ones were converged saddles that lead to the products, and those were at most 0.5 eV lower.", "As a test of the program alone, VASP made r²SCAN+rVV10 single points on the same structures for 1099 steps of smaller fragments without spin. Its barriers differed from our DFT code's by a mean 0.004 eV (0.6% of their mean size), and by at most 0.03."], "outcome": "The top is a saddle that was converged on DFT's forces, with a negative curvature along its mode. DFT relaxations from its two sides gave the structures before and after it. Those could stop at 0.05 eV/Å, so either may be a shelf and no true minimum. The saddle's mode hardly changes the reacting Si–I distance, so it's mainly another motion, such as a turn, a slide or an approach to the slab.", "top_above_the_reactants_eV": {"rev-vdW-DF2": 0.32, "r²SCAN+rVV10": 0.32, "optB88-vdW": 0.33, "RPBE": 0.5, "range": "0.18 eV, 49% of their mean size (0.01 eV without RPBE)"}, "reaction_energy_eV": {"rev-vdW-DF2": -1.48, "r²SCAN+rVV10": -1.59, "optB88-vdW": -1.46, "RPBE": -1.2, "range": "0.39 eV, 27% of their mean size (0.13 eV without RPBE)", "signs": "agree"}, "rates": {"about": "By transition-state theory, at kT/h over the highest in free energy of the top and the two sides, with no tunnelling, diffusion or count of equivalent paths. Where two fragments meet, a constant is per site, and is to be multiplied by both coverages. The adsorbate's atoms vibrate harmonically on a rigid slab, with imaginary modes and those under 50 cm⁻¹ raised to that, which understates the entropy of what is loosely bound.", "°C": [200, 300, 400], "forward": {"rev-vdW-DF2_zero_point_change_to_the_top_eV": -0.01, "rev-vdW-DF2_prefactor_over_the_top_at_300_°C_per_s": "1.4e+12", "log10_rate_constant_per_s": {"rev-vdW-DF2": [8.9, 9.4, 9.8], "r²SCAN+rVV10": [8.8, 9.4, 9.8], "optB88-vdW": [8.8, 9.4, 9.8], "RPBE": [6.9, 7.9, 8.5], "range": [2.0, 1.5, 1.3], "range_without_RPBE": [0.1, 0.0, 0.0]}}, "backward": {"rev-vdW-DF2_zero_point_change_to_the_top_eV": -0.01, "rev-vdW-DF2_prefactor_over_the_top_at_300_°C_per_s": "5.0e+11", "log10_rate_constant_per_s": {"rev-vdW-DF2": [-7.4, -4.1, -1.8], "r²SCAN+rVV10": [-8.6, -5.1, -2.6], "optB88-vdW": [-7.2, -4.0, -1.7], "RPBE": [-6.3, -3.2, -1.0], "range": [2.3, 1.9, 1.6], "range_without_RPBE": [1.4, 1.1, 0.9]}}}, "in_rev-vdW-DF2": {"apart": {"SiH2I*": "Si to 3 Mo; H to 1 Mo (×2)", "I*": "I to 3 Mo", "SiH2*": "Si to 4 Mo; H to 1 Mo"}, "along_the_path": {"before": {"eV_against_the_top_on_the_structures_mesh": -0.29, "parting_Si1–I4_Å": 2.47, "bonded": "Si to 3 Mo; H to 1 Mo (×2)"}, "top": {"eV_against_the_top_on_the_structures_mesh": 0.0, "parting_Si1–I4_Å": 2.5, "bonded": "Si to 3 Mo; H to 1 Mo (×2); I to 1 Mo"}, "after": {"eV_against_the_top_on_the_structures_mesh": -1.26, "parting_Si1–I4_Å": 3.67, "bonded": "Si to 3 Mo; H to 1 Mo (×2); I to 3 Mo"}}, "at_the_top": {"bonds_to_the_slab_Å": {"Si1–Mo(s)": [2.45, 2.46, 2.52], "H2–Mo(s)": [1.97], "H3–Mo(s)": [2.01], "I4–Mo(s)": [3.34]}, "own_bonds_Å": {"Si1–H2": 1.64, "Si1–H3": 1.61, "Si1–I4": 2.5}, "bader_charge_e": -0.45, "bader_charges_e": {"Si1": 1.1, "H2": -0.55, "H3": -0.58, "I4": -0.42}, "work_function_eV": {"clean": 4.84, "with_it": 4.55}, "d_band_centre_of_the_bonded_atoms_when_clean_eV": -0.21, "largest_move_of_a_slab_atom_Å": 0.16, "wavenumbers_cm-1": "30i 28 86 216 260 389 463 555 794 917 1429 1556", "structure_Å": "Si1 0.00 0.00 1.79; H2 -1.37 0.88 2.02; H3 -0.39 -1.54 2.05; I4 1.73 0.86 3.37; Mo(s) -1.39 1.06 0.06; Mo(s) -0.35 -1.69 0.04; Mo(s) 1.52 1.00 0.04"}}, "run_times": ["a search for a fragment's poses with the learned potential PET-MAD (68 atoms): 220 s on 16 vCPUs (AMD EPYC).", "a search for a step's saddles with the learned potential PET-MAD (68 atoms): 1,509 s on 16 vCPUs (Intel Xeon).", "rev-vdW-DF2 search for a saddle and its ends in our DFT code, with the learned potential PET-MAD choosing the steps, 2 runs (68 atoms): 515 to 807 s each on 16 vCPUs (Intel Xeon).", "rev-vdW-DF2 relaxation of a slab in our DFT code (64 atoms): 29 s on 16 vCPUs (AMD EPYC).", "rev-vdW-DF2 single point on a slab in our DFT code, with a search for lower electronic states, 3 runs (64 to 68 atoms): 20 to 1,078 s each on 16 vCPUs (AMD EPYC, Intel Xeon).", "r²SCAN+rVV10 single point on a slab in our DFT code, with a search for lower electronic states, 2 runs (64 to 68 atoms): 146 to 166 s each on 16 vCPUs (AMD EPYC).", "optB88-vdW single point on a slab in our DFT code, with a search for lower electronic states, 2 runs (64 to 68 atoms): 41 to 159 s each on 16 vCPUs (AMD EPYC, Intel Xeon).", "RPBE single point on a slab in our DFT code, with a search for lower electronic states, 2 runs (64 to 68 atoms): 45 to 152 s each on 16 vCPUs (AMD EPYC, Intel Xeon).", "searches for saddles and their ends with a learned potential, and not DFT (68 atoms): 33 s on one shared H100.", "rev-vdW-DF2 force constants of an adsorbate by finite differences in our DFT code (68 atoms): 475 s on 16 vCPUs (AMD EPYC)."]}